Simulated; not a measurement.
{"formula": "Fe6CoPd", "space_group": "R-3m", "property": "Bader charges", "method": {"name": "r²SCAN, with Bader's analysis of the density", "program": "our DFT code", "known_error": "In our tests on over 100 crystals, our DFT code's and VASP's mean charges of an element differed by 0.01 e in the median, and by about 0.3 e at most, in perchlorates, where our DFT code's match a calculation with all the electrons."}, "notes": ["Sites are numbered by element in the order of the structure's list, and are given only where an element's atoms differ by 0.05 e or more.", "A Bader charge is not an oxidation state: in a salt it's usually smaller, and in an alloy it also counts how the atoms share the space.", "Our own script averages the atoms' charges, and gives any maximum of the density on a bond between two like atoms of a non-metal or metalloid to those atoms.", "Electrons between the atoms, as in an electride, count as an atom's unless the density has a maximum there.", "The remaining notes are on the crystal's structure and ground state.", "r²SCAN puts the magnetic metals Cr, Fe and Co too low in energy beside many of their compounds, so one that has been made can seem unstable, most of all where that element is among its competing phases.", "r²SCAN can give a metal moments that are too large, or that the real one lacks, and can choose the wrong order."], "structure": {"cell": {"a": 4.096, "c": 20.116}, "sites": [["Fe", "6c", 0, 0, 0.1206], ["Fe", "6c", 0, 0, 0.2503], ["Fe", "6c", 0, 0, 0.3713], ["Co", "3a", 0, 0, 0], ["Pd", "3b", 0, 0, 0.5]], "relaxed_in": "r²SCAN", "starting_structure": "a calculated one from the Alexandria database"}, "values": {"mean_charges_e": {"Fe": 0.19, "Co": -0.26, "Pd": -0.87}, "charges_of_unlike_sites_e": {"Fe1": 0.32, "Fe2": 0.02, "Fe3": 0.23}, "mean_basin_volumes_Å3": {"Fe": 11.4, "Co": 12.2, "Pd": 16.6}}, "ground_state": {"method": "r²SCAN", "program": "our DFT code", "energy_above_hull_meV_per_atom": 46, "magnetic_order": "ferromagnetic"}, "run_times": {"this_property": ["Our DFT code, r²SCAN single point with Bader charges (8 atoms, 864 k-points, spin-polarised): 4.3 min on 4 vCPUs (Intel Xeon)."]}}